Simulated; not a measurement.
{"formula": "La3AlSe2", "space_group": "Immm", "property": "optical response and colour of a metal", "method": {"name": "r²SCAN+rVV10", "program": "dft", "known_error": "In our tests on 21 metals, its reflectance near 633 nm missed the measured one by 4 percentage points in the median, but by 19 to 28 in copper, TiN and AuAl₂, and in an earlier test by 38 in VN."}, "notes": ["The spectrum is that of independent particles, without local fields or spin–orbit coupling. The free electrons' damping isn't calculated, but taken as 0.1 eV. The transitions between bands are smeared by 0.1 eV, and their lifetimes, which would smooth peaks and dips, are left out.", "A reflectance is a flat surface's at normal incidence, and the colour is that of its mirror reflection in daylight. They and ε are means over polarisations. The film is free-standing and has that mean ε, and the sunlight is AM1.5G. The sphere is far smaller than the wavelength, and a value for a range is a mean over photon energy.", "r²SCAN+rVV10 misplaces the f levels of La, so the transitions from or to them are unreliable.", "The lowest plasmon is taken as the first energy at which ε₁ rises through zero with an ε₂ under 2, or under 5 if that zero is sharp. The strongest peak of energy loss can lie far higher. Over 8 eV ε₁ often grazes zero, so the plasmon can be many eV wide, and another zero could have counted. Its energy hasn't been tested against measurement."], "values": {"unscreened_plasma_energy_of_free_electrons_eV": 2.34, "least_unscreened_plasma_energy_over_polarisations_eV": 2.08, "polarisation_of_plasmon_and_onset": "along b", "lowest_plasmon_eV": 11.46, "interband_onset_eV": null, "reflectance_percent": {"450 nm": 29, "550 nm": 36, "633 nm": 41, "650 nm": 42}, "permittivity_at_633_nm": {"ε1": -0.61, "ε2": 9.3}, "interband_ε2": {"0.5 eV": 31, "0.75 eV": 30, "1 eV": 24, "1.25 eV": 19, "1.5 eV": 14, "2 eV": 9.0, "3 eV": 4.8, "5 eV": 6.0}, "plasmonic_quality_−ε1/ε2_at_633_nm": 0.07, "colour_CIELAB": {"L*": 67, "a*": 2, "b*": 10, "C*": 11}, "sunlight_absorbed_by_an_opaque_piece_percent": 55, "daylight_through_a_10_nm_film_percent": 51, "width_of_hyperbolic_range_eV": 0.0, "absorption_of_a_small_sphere_in_water_um2_per_um3": {"400 to 700 nm": 26, "700 to 1350 nm": 9.1}, "mean_interband_ε2_from_800_to_2500_nm": 24}, "structure": {"cell": {"a": 4.255, "b": 6.185, "c": 13.539}, "sites": [["La", "2a", 0, 0, 0], ["La", "4i", 0, 0, 0.3274], ["Al", "2d", 0.5, 0, 0.5], ["Se", "4j", 0.5, 0, 0.1657]], "relaxed_in": "r²SCAN+rVV10", "starting_structure": "a guess, made by putting other elements into a known structure and scaling its cell"}, "ground_state": {"method": "r²SCAN+rVV10", "program": "dft", "energy_above_hull_meV_per_atom": 79, "magnetic_order": "none"}, "notes_on_the_results": {"notes": ["The free electrons' plasma energy is 2.34 eV (2.4 along a, 2.5 along b and 2.1 along c). The plasmon is given for light polarised along b, where the crystal conducts best. That polarisation's ε₁ first rises through zero at 0.45 eV, but with an ε₂ of 38 that is too damped to count as a plasmon. The lowest zero that is sharp, or has little loss, is the plasmon at 11.46 eV.", "Up to 8 eV, the mean ε₂ of the transitions between bands has local peaks of 32 at 0.6 eV and 7.1 at 5.5 eV. For light polarised along b, the ε₂ of the transitions between bands is already over 1 at 0.3 eV, the lowest energy that is looked at, so no onset is given. A clear window, in which it stays under 1 just above the plasmon, is looked for only where the plasmon lies under 5 eV.", "At 633 nm, by axis, ε is 0.48 + 6.5i along a, −3.2 + 13i along b and 0.94 + 8.7i along c. Depending on the polarisation, it reflects 34% along a, 52% along b and 38% along c, a contrast of 19 points by the unrounded values.", "Between 0.5 and 5 eV, a small sphere of it in water absorbs with its most prominent peak at 2.96 eV, where its cross-section for each volume is 30 μm² per μm³ and ε is 1.2 + 3.8i for the polarisation that absorbs most. By 5 eV that cross-section has risen further, to 45. The sphere's plasmon needs ε₁ near −3.5 and a small ε₂.", "From 1.79 eV to 2.77 eV, ε₁ is negative for one polarisation and positive for another, and that is the widest of several such stretches. But to count as hyperbolic it has to be larger in size than ε₂ in both, and no such range is 0.05 eV wide. Within that stretch it comes nearest at 2.36 eV, where ε is 3.2 + 6.4i along a, −2.7 + 7.1i along b and 2.0 + 5.5i along c."]}, "run_times": {"this_property": ["r²SCAN+rVV10 single point with independent-particle optics (6 atoms, 320 k-points, 160-point k-mesh for the optics, 120 bands, k·p interpolation between the k-points): 94 s on 4 vCPUs (AMD EPYC)."]}}